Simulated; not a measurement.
{"formula": "CuMg30AlO32", "space_group": "P4/mmm", "property": "spin–orbit splittings at the band edges", "method": {"name": "r²SCAN with spin–orbit coupling", "program": "dft", "known_error": "In our tests on 11 semiconductors with no atom heavier than tellurium, r²SCAN's split-off energies were typically 5% under the measured ones (in Carrier and Wei, arXiv:cond-mat/0403409), while its gaps are usually too narrow, and its spin splittings have had only one test against measurement (Sakano et al., arXiv:1205.3005)."}, "notes": ["The bands, and so the gap, were made self-consistent with spin–orbit coupling, with no atom moved.", "The crystal has an inversion, which with time reversal keeps every level twofold, so no band's spins are split.", "But for a few atoms, the crystal's cell is nearly 32 copies of a smaller one. The smaller cell's bands and phonon branches are folded into this one's zone, so a gap may be direct, or a state or mode lie at Γ, only by that folding.", "The remaining notes are on the crystal's structure and ground state.", "r²SCAN binds monovalent Cu in oxides too weakly against divalent Cu and the metal, by about 0.1 eV for each Cu atom in our test against measurement. So it makes Cu₂O unstable against CuO and Cu, though the real one is stable.", "r²SCAN puts Cu's and Ag's filled d levels too high, so such a compound's gap is typically 0.8 to 1.5 eV too narrow, and can close."], "caution": "The crystal's structure or ground state is in some doubt; see the notes after the results.", "structure": {"cell": {"a": 8.395, "c": 8.43}, "sites": [["Cu", "1a", 0, 0, 0], ["Mg", "1c", 0.5, 0.5, 0], ["Mg", "1d", 0.5, 0.5, 0.5], ["Mg", "2e", 0, 0.5, 0.5], ["Mg", "2f", 0, 0.5, 0], ["Mg", "4j", 0.2481, 0.2481, 0], ["Mg", "4k", 0.2501, 0.2501, 0.5], ["Mg", "8s", 0.2481, 0, 0.2468], ["Mg", "8t", 0.2496, 0.5, 0.2489], ["Al", "1b", 0, 0, 0.5], ["O", "2g", 0, 0, 0.2806], ["O", "2h", 0.5, 0.5, 0.2514], ["O", "4i", 0, 0.5, 0.2539], ["O", "4l", 0.2594, 0, 0], ["O", "4m", 0.2391, 0, 0.5], ["O", "4n", 0.251, 0.5, 0], ["O", "4o", 0.2485, 0.5, 0.5], ["O", "8r", 0.2494, 0.2494, 0.2504]], "relaxed_in": "r²SCAN", "starting_structure": "a calculated one from the Materials Project"}, "values": {"r²SCAN_gap_without_the_coupling_eV": 1.96, "r²SCAN_gap_with_the_coupling_eV": 1.95, "valence_top_at": "M", "conduction_bottom_at": "Γ", "valence_spin_splitting_meV": 0, "valence_spin_splitting_coefficient_α_eV_Å": 0, "conduction_spin_splitting_meV": 0, "conduction_spin_splitting_coefficient_α_eV_Å": 0}, "ground_state": {"method": "r²SCAN", "program": "dft", "energy_above_hull_meV_per_atom": 25, "magnetic_order": "none"}, "notes_on_the_results": {"notes": ["Without the coupling, neither edge is a threefold level that lies clear of the other bands, so no split-off energy is given.", "The remaining notes are on the crystal's structure and ground state.", "Learned potentials relaxed some other structures of this formula and put them higher, and DFT didn't calculate them, so one may still be lower."]}, "run_times": {"this_property": ["r²SCAN+SOC single point with band energies (64 atoms, 3×3×3 k-mesh, with a search for the band edges over many further k-points): 75 s on 16 vCPUs (AMD EPYC)."]}}